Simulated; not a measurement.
{"material": "amorphous Zr₀.₆Ta₀.₄O₂.₂ on 4H-SiC", "family": "amorphous insulators on GaN and silicon carbide", "design": {"channel": "4H-SiC", "host": "Zr", "guest": "Ta", "share": 0.4, "nitrogen": 0}, "what": "one periodic stack of amorphous Zr₀.₆Ta₀.₄O₂.₂ and 4H-SiC(0001), with two interfaces", "formula": "Ta12Zr18C120H24O78Si120", "method": "Quenched from the melt with the learned potential PET-MAD, and partly relaxed in r²SCAN with the channel's inner planes held. The barriers use this stack's line-up, HSE06 edges for the channel, and dielectric-dependent PBE0 edges for the vibrating glass. The channel is two mirrored halves, whose backs are capped with hydrogen and face each other across a gap.", "check_against_measurements": {"summary": "Barriers for holes were compared with 18 photoemission values from three groups, mostly of simple oxides on GaN. A change of insulator within one group's values was 0.63 eV off, against 1.03 eV for predicting no change, but among the metal oxides alone it was hardly better than predicting no change. Barriers for electrons failed the same check (1.6 eV off, no better than no change), and oxynitrides, the interface's own dipole and the other properties are unchecked.", "properties": {"barrier for holes": {"bar": "missed, with an error in a change of 0.63 eV, where 0.5 was allowed and predicting no change gives 1.03", "least_change_taken_as_resolved": "0.65 eV"}}, "failed": {"barrier for electrons": "an error in a change of 1.63 eV, against a bar of 0.50 and 1.60 for predicting no change"}}, "known_limit": "Against 12 measured cases on GaN and SiC, ten of this method's conduction edges were within about 0.8 eV, as often high as low. MgO's was about 3 eV too low, and that of an oxide of Al and Ti 1.5 eV too high. So a change in the barrier for electrons between insulators was no better than predicting none.", "caveats": ["By our own rule, a cell is partly crystallised if its cations' strongest Bragg peak is over half a perfect crystal's. Glassy ones have 0.15 to 0.4 of it, and some lie between.", "The hybrid's gaps of these glasses can miss those of real films by about 2 eV either way. Silica's is 9.9 eV against a measured 8.9 (Afanas'ev and Stesmans, 2000), and MgO's barriers on GaN are 2.3 eV for holes and 0.1 for electrons, against a measured 1.2 and 2.8 (Supardan and colleagues, 2019)."], "quench_ps": 13.8, "partly_crystallised": false, "strongest_bragg_peak_of_the_cations": 0.286, "barriers_ev": {"electrons": 0.571, "holes": 1.779}, "r2scan_gap_at_one_k_point_ev": 2.399, "largest_force_left_ev_angstrom": 0.044, "structure_from_learned_potential": {"lattice_angstrom": [[9.228, 5.328, 0.0], [-9.228, 5.328, 0.0], [0.0, 0.0, 45.657]], "sites_fractional": [["Si", 0.9977, 0.5019, 0.6007], ["Si", 0.1716, 0.8366, 0.6013], ["Si", 0.9999, 0.0033, 0.6005], ["Si", 0.1674, 0.3359, 0.6015], ["Si", 0.3331, 0.668, 0.6012], ["Si", 0.3344, 0.1678, 0.6013], ["Si", 0.4976, 0.5015, 0.6005], ["Si", 0.6647, 0.8311, 0.5992], ["Si", 0.5025, 0.0047, 0.6014], ["Si", 0.6689, 0.3371, 0.6003], ["Si", 0.827, 0.6633, 0.598], ["Si", 0.8321, 0.1677, 0.5989], ["C", 0.1662, 0.6676, 0.5872], ["C", 0.336, 0.0032, 0.5868], ["C", 0.1675, 0.1682, 0.5874], ["C", 0.332, 0.5012, 0.5866], ["C", 0.4993, 0.8364, 0.5872], ["C", 0.5001, 0.3347, 0.5871], ["C", 0.6626, 0.6653, 0.5849], ["C", 0.8331, 0.0004, 0.5861], ["C", 0.6659, 0.1693, 0.5862], ["C", 0.8328, 0.5002, 0.5854], ["C", 0.0001, 0.8344, 0.5878], ["C", 0.0008, 0.3356, 0.5871], ["Si", 0.1665, 0.6668, 0.5456], ["Si", 0.3341, 0.0007, 0.5455], ["Si", 0.167, 0.167, 0.5456], ["Si", 0.333, 0.5001, 0.5454], ["Si", 0.4995, 0.834, 0.5455], ["Si", 0.4999, 0.3334, 0.5455], ["Si", 0.6653, 0.666, 0.5445], ["Si", 0.8334, 1.0, 0.5449], ["Si", 0.6659, 0.167, 0.5451], ["Si", 0.8331, 0.4996, 0.5447], ["Si", 0.0005, 0.8338, 0.5456], ["Si", 0.0006, 0.3342, 0.5454], ["C", 0.1667, 0.5, 0.5314], ["C", 0.3333, 0.8333, 0.5314], ["C", 0.1667, 1.0, 0.5314], ["C", 0.3333, 0.3333, 0.5314], ["C", 0.5, 0.6667, 0.5314], ["C", 0.5, 0.1667, 0.5314], ["C", 0.6667, 0.5, 0.5314], ["C", 0.8333, 0.8333, 0.5314], ["C", 0.6667, 1.0, 0.5314], ["C", 0.8333, 0.3333, 0.5314], ["C", 0.0, 0.6667, 0.5314], ["C", 0.0, 0.1667, 0.5314], ["Si", 0.1667, 0.5, 0.4899], ["Si", 0.3333, 0.8333, 0.4899], ["Si", 0.1667, 1.0, 0.4899], ["Si", 0.3333, 0.3333, 0.4899], ["Si", 0.5, 0.6667, 0.4899], ["Si", 0.5, 0.1667, 0.4899], ["Si", 0.6667, 0.5, 0.4899], ["Si", 0.8333, 0.8333, 0.4899], ["Si", 0.6667, 1.0, 0.4899], ["Si", 0.8333, 0.3333, 0.4899], ["Si", 0.0, 0.6667, 0.4899], ["Si", 0.0, 0.1667, 0.4899], ["C", 0.1667, 0.6667, 0.4761], ["C", 0.3333, 0.0, 0.4761], ["C", 0.1667, 0.1667, 0.4761], ["C", 0.3333, 0.5, 0.4761], ["C", 0.5, 0.8333, 0.4761], ["C", 0.5, 0.3333, 0.4761], ["C", 0.6667, 0.6667, 0.4761], ["C", 0.8333, 0.0, 0.4761], ["C", 0.6667, 0.1667, 0.4761], ["C", 0.8333, 0.5, 0.4761], ["C", 0.0, 0.8333, 0.4761], ["C", 0.0, 0.3333, 0.4761], ["Si", 0.1667, 0.6667, 0.4348], ["Si", 0.3333, 0.0, 0.4348], ["Si", 0.1667, 0.1667, 0.4348], ["Si", 0.3333, 0.5, 0.4348], ["Si", 0.5, 0.8333, 0.4348], ["Si", 0.5, 0.3333, 0.4348], ["Si", 0.6667, 0.6667, 0.4348], ["Si", 0.8333, 0.0, 0.4348], ["Si", 0.6667, 0.1667, 0.4348], ["Si", 0.8333, 0.5, 0.4348], ["Si", 0.0, 0.8333, 0.4348], ["Si", 0.0, 0.3333, 0.4348], ["C", 1.0, 0.5, 0.4211], ["C", 0.1667, 0.8333, 0.4211], ["C", 0.0, 0.0, 0.4211], ["C", 0.1667, 0.3333, 0.4211], ["C", 0.3333, 0.6667, 0.4211], ["C", 0.3333, 0.1667, 0.4211], ["C", 0.5, 0.5, 0.4211], ["C", 0.6667, 0.8333, 0.4211], ["C", 0.5, 1.0, 0.4211], ["C", 0.6667, 0.3333, 0.4211], ["C", 0.8333, 0.6667, 0.4211], ["C", 0.8333, 0.1667, 0.4211], ["Si", 1.0, 0.5, 0.3796], ["Si", 0.1667, 0.8333, 0.3796], ["Si", 0.0, 0.0, 0.3796], ["Si", 0.1667, 0.3333, 0.3796], ["Si", 0.3333, 0.6667, 0.3796], ["Si", 0.3333, 0.1667, 0.3796], ["Si", 0.5, 0.5, 0.3796], ["Si", 0.6667, 0.8333, 0.3796], ["Si", 0.5, 1.0, 0.3796], ["Si", 0.6667, 0.3333, 0.3796], ["Si", 0.8333, 0.6667, 0.3796], ["Si", 0.8333, 0.1667, 0.3796], ["C", 0.1667, 0.6667, 0.3658], ["C", 0.3333, 0.0, 0.3658], ["C", 0.1667, 0.1667, 0.3658], ["C", 0.3333, 0.5, 0.3658], ["C", 0.5, 0.8333, 0.3658], ["C", 0.5, 0.3333, 0.3658], ["C", 0.6667, 0.6667, 0.3658], ["C", 0.8333, 0.0, 0.3658], ["C", 0.6667, 0.1667, 0.3658], ["C", 0.8333, 0.5, 0.3658], ["C", 0.0, 0.8333, 0.3658], ["C", 0.0, 0.3333, 0.3658], ["H", 0.1667, 0.6667, 0.3424], ["H", 0.3333, 0.0, 0.3424], ["H", 0.1667, 0.1667, 0.3424], ["H", 0.3333, 0.5, 0.3424], ["H", 0.5, 0.8333, 0.3424], ["H", 0.5, 0.3333, 0.3424], ["H", 0.6667, 0.6667, 0.3424], ["H", 0.8333, 0.0, 0.3424], ["H", 0.6667, 0.1667, 0.3424], ["H", 0.8333, 0.5, 0.3424], ["H", 0.0, 0.8333, 0.3424], ["H", 0.0, 0.3333, 0.3424], ["Si", 0.9967, 0.4997, 0.0006], ["Si", 0.1671, 0.8354, 0.0001], ["Si", 0.0007, 0.9995, 0.9994], ["Si", 0.1651, 0.3363, 0.9998], ["Si", 0.3361, 0.6726, 0.9985], ["Si", 0.3356, 0.1685, 0.0002], ["Si", 0.5, 0.5009, 0.0005], ["Si", 0.6664, 0.8344, 0.0016], ["Si", 0.5009, 0.0016, 0.9998], ["Si", 0.6661, 0.3367, 0.0005], ["Si", 0.8353, 0.6684, 0.0009], ["Si", 0.8353, 0.1697, 0.9996], ["C", 0.1662, 0.6668, 0.0129], ["C", 0.3342, 0.0016, 0.0137], ["C", 0.1672, 0.1687, 0.0127], ["C", 0.3337, 0.5028, 0.0127], ["C", 0.501, 0.8359, 0.0143], ["C", 0.5, 0.3352, 0.0142], ["C", 0.6672, 0.667, 0.014], ["C", 0.8345, 0.0022, 0.0132], ["C", 0.6678, 0.1696, 0.013], ["C", 0.8326, 0.5014, 0.0144], ["C", 0.0001, 0.8342, 0.0144], ["C", 0.9998, 0.3353, 0.0143], ["Si", 0.1667, 0.6666, 0.0547], ["Si", 0.3334, 0.0002, 0.055], ["Si", 0.1667, 0.1669, 0.0547], ["Si", 0.3333, 0.5006, 0.0547], ["Si", 0.4999, 0.8337, 0.0552], ["Si", 0.4999, 0.3336, 0.0554], ["Si", 0.6667, 0.6665, 0.0554], ["Si", 0.8336, 0.0006, 0.0549], ["Si", 0.6669, 0.1671, 0.0548], ["Si", 0.8333, 0.5003, 0.0555], ["Si", 0.0, 0.8335, 0.0553], ["Si", 1.0, 0.3337, 0.0553], ["C", 0.1667, 0.5, 0.0688], ["C", 0.3333, 0.8333, 0.0688], ["C", 0.1667, 1.0, 0.0688], ["C", 0.3333, 0.3333, 0.0688], ["C", 0.5, 0.6667, 0.0688], ["C", 0.5, 0.1667, 0.0688], ["C", 0.6667, 0.5, 0.0688], ["C", 0.8333, 0.8333, 0.0688], ["C", 0.6667, 1.0, 0.0688], ["C", 0.8333, 0.3333, 0.0688], ["C", 0.0, 0.6667, 0.0688], ["C", 0.0, 0.1667, 0.0688], ["Si", 0.1667, 0.5, 0.1103], ["Si", 0.3333, 0.8333, 0.1103], ["Si", 0.1667, 1.0, 0.1103], ["Si", 0.3333, 0.3333, 0.1103], ["Si", 0.5, 0.6667, 0.1103], ["Si", 0.5, 0.1667, 0.1103], ["Si", 0.6667, 0.5, 0.1103], ["Si", 0.8333, 0.8333, 0.1103], ["Si", 0.6667, 1.0, 0.1103], ["Si", 0.8333, 0.3333, 0.1103], ["Si", 0.0, 0.6667, 0.1103], ["Si", 0.0, 0.1667, 0.1103], ["C", 0.1667, 0.6667, 0.1241], ["C", 0.3333, 0.0, 0.1241], ["C", 0.1667, 0.1667, 0.1241], ["C", 0.3333, 0.5, 0.1241], ["C", 0.5, 0.8333, 0.1241], ["C", 0.5, 0.3333, 0.1241], ["C", 0.6667, 0.6667, 0.1241], ["C", 0.8333, 0.0, 0.1241], ["C", 0.6667, 0.1667, 0.1241], ["C", 0.8333, 0.5, 0.1241], ["C", 0.0, 0.8333, 0.1241], ["C", 0.0, 0.3333, 0.1241], ["Si", 0.1667, 0.6667, 0.1655], ["Si", 0.3333, 0.0, 0.1655], ["Si", 0.1667, 0.1667, 0.1655], ["Si", 0.3333, 0.5, 0.1655], ["Si", 0.5, 0.8333, 0.1655], ["Si", 0.5, 0.3333, 0.1655], ["Si", 0.6667, 0.6667, 0.1655], ["Si", 0.8333, 0.0, 0.1655], ["Si", 0.6667, 0.1667, 0.1655], ["Si", 0.8333, 0.5, 0.1655], ["Si", 0.0, 0.8333, 0.1655], ["Si", 0.0, 0.3333, 0.1655], ["C", 1.0, 0.5, 0.1791], ["C", 0.1667, 0.8333, 0.1791], ["C", 0.0, 0.0, 0.1791], ["C", 0.1667, 0.3333, 0.1791], ["C", 0.3333, 0.6667, 0.1791], ["C", 0.3333, 0.1667, 0.1791], ["C", 0.5, 0.5, 0.1791], ["C", 0.6667, 0.8333, 0.1791], ["C", 0.5, 1.0, 0.1791], ["C", 0.6667, 0.3333, 0.1791], ["C", 0.8333, 0.6667, 0.1791], ["C", 0.8333, 0.1667, 0.1791], ["Si", 1.0, 0.5, 0.2206], ["Si", 0.1667, 0.8333, 0.2206], ["Si", 0.0, 0.0, 0.2206], ["Si", 0.1667, 0.3333, 0.2206], ["Si", 0.3333, 0.6667, 0.2206], ["Si", 0.3333, 0.1667, 0.2206], ["Si", 0.5, 0.5, 0.2206], ["Si", 0.6667, 0.8333, 0.2206], ["Si", 0.5, 1.0, 0.2206], ["Si", 0.6667, 0.3333, 0.2206], ["Si", 0.8333, 0.6667, 0.2206], ["Si", 0.8333, 0.1667, 0.2206], ["C", 0.1667, 0.6667, 0.2344], ["C", 0.3333, 0.0, 0.2344], ["C", 0.1667, 0.1667, 0.2344], ["C", 0.3333, 0.5, 0.2344], ["C", 0.5, 0.8333, 0.2344], ["C", 0.5, 0.3333, 0.2344], ["C", 0.6667, 0.6667, 0.2344], ["C", 0.8333, 0.0, 0.2344], ["C", 0.6667, 0.1667, 0.2344], ["C", 0.8333, 0.5, 0.2344], ["C", 0.0, 0.8333, 0.2344], ["C", 0.0, 0.3333, 0.2344], ["H", 0.1667, 0.6667, 0.2578], ["H", 0.3333, 0.0, 0.2578], ["H", 0.1667, 0.1667, 0.2578], ["H", 0.3333, 0.5, 0.2578], ["H", 0.5, 0.8333, 0.2578], ["H", 0.5, 0.3333, 0.2578], ["H", 0.6667, 0.6667, 0.2578], ["H", 0.8333, 0.0, 0.2578], ["H", 0.6667, 0.1667, 0.2578], ["H", 0.8333, 0.5, 0.2578], ["H", 0.0, 0.8333, 0.2578], ["H", 0.0, 0.3333, 0.2578], ["O", 0.9767, 0.6501, 0.9163], ["O", 0.6591, 0.5069, 0.9211], ["O", 0.7141, 0.8281, 0.7594], ["Ta", 0.2111, 0.0821, 0.7712], ["Zr", 0.3147, 0.9693, 0.671], ["Zr", 0.8303, 0.8341, 0.6599], ["O", 0.0307, 0.2179, 0.6996], ["O", 0.5262, 0.6968, 0.6952], ["Ta", 0.1637, 0.6397, 0.8887], ["Ta", 0.6396, 0.6777, 0.9372], ["Zr", 0.5076, 0.3442, 0.6651], ["O", 0.8665, 0.0022, 0.7997], ["O", 0.3497, 0.6943, 0.9635], ["O", 0.8292, 0.6388, 0.8014], ["O", 0.7008, 0.0493, 0.7427], ["O", 0.0241, 0.5893, 0.8604], ["O", 0.1477, 0.3138, 0.8438], ["O", 0.9781, 0.5057, 0.6363], ["O", 0.4905, 0.1712, 0.688], ["Zr", 0.3226, 0.3224, 0.822], ["Zr", 0.1654, 0.1793, 0.8819], ["O", 0.1256, 0.4851, 0.9129], ["O", 0.3298, 0.2211, 0.8569], ["Ta", 0.6655, 0.1848, 0.8824], ["Ta", 0.8468, 0.5277, 0.8367], ["Ta", 0.6868, 0.1074, 0.6669], ["O", 0.5146, 0.0208, 0.6383], ["O", 0.5088, 0.5023, 0.9638], ["O", 0.3543, 0.1006, 0.7445], ["O", 0.853, 0.1822, 0.964], ["O", 0.5129, 0.7025, 0.9156], ["O", 0.9823, 0.4183, 0.7511], ["Zr", 0.864, 0.8585, 0.874], ["Zr", 0.4515, 0.8563, 0.9321], ["Ta", 0.0009, 0.3091, 0.9362], ["O", 0.1693, 0.3333, 0.6372], ["O", 0.6026, 0.0138, 0.904], ["O", 0.2322, 0.8351, 0.7041], ["Zr", 0.549, 0.1302, 0.7321], ["Ta", 0.4718, 0.3152, 0.9341], ["O", 0.502, 0.9988, 0.9643], ["O", 0.3238, 0.3103, 0.9133], ["O", 0.163, 0.8416, 0.9647], ["O", 0.1998, 0.8535, 0.6363], ["O", 0.5224, 0.0423, 0.7778], ["O", 0.9846, 0.0477, 0.8536], ["O", 0.6787, 0.3727, 0.8071], ["O", 0.6728, 0.8245, 0.8616], ["O", 0.6796, 0.321, 0.7478], ["Zr", 0.6732, 0.8722, 0.7151], ["O", 0.9687, 0.4833, 0.9642], ["O", 0.5315, 0.2205, 0.9093], ["O", 0.1931, 0.2395, 0.7846], ["O", 0.5374, 0.8342, 0.8051], ["O", 0.7299, 0.385, 0.8643], ["O", 0.834, 0.8281, 0.704], ["Zr", 0.899, 0.8205, 0.778], ["O", 0.8285, 0.1905, 0.8636], ["O", 0.4656, 0.5291, 0.8261], ["O", 0.16, 0.0167, 0.6858], ["O", 0.003, 0.9867, 0.964], ["O", 0.9471, 0.4732, 0.8095], ["O", 0.2722, 0.8154, 0.9099], ["O", 0.8175, 0.8023, 0.9177], ["Ta", 0.8285, 0.4896, 0.9358], ["O", 0.8588, 0.6971, 0.8559], ["O", 0.3376, 0.665, 0.6365], ["O", 0.1483, 0.3404, 0.9641], ["Zr", 0.1412, 0.1864, 0.6707], ["O", 0.0515, 0.9654, 0.745], ["O", 0.6692, 0.8176, 0.6343], ["O", 0.2024, 0.52, 0.6952], ["O", 0.3396, 0.1695, 0.6377], ["O", 0.3406, 0.3531, 0.6841], ["Zr", 0.493, 0.7132, 0.8406], ["O", 0.8296, 0.3328, 0.9167], ["O", 0.3173, 0.6694, 0.8645], ["O", 0.9282, 0.6818, 0.7495], ["O", 0.797, 0.2856, 0.6862], ["O", 0.6763, 0.3489, 0.6367], ["O", 0.964, 0.5601, 0.6997], ["O", 0.3562, 0.1842, 0.9644], ["Zr", 0.8529, 0.4786, 0.77], ["O", 0.3862, 0.1762, 0.8019], ["O", 0.4881, 0.4947, 0.6365], ["O", 0.0098, 0.1877, 0.9102], ["Ta", 0.563, 0.1731, 0.8096], ["O", 0.6849, 0.4977, 0.6841], ["O", 0.6599, 0.8183, 0.9655], ["Zr", 0.0062, 0.3906, 0.7099], ["Ta", 0.859, 0.5352, 0.665], ["O", 0.5417, 0.1028, 0.8484], ["O", 0.5485, 0.9796, 0.6977], ["Zr", 0.0313, 0.8582, 0.9359], ["O", 0.6659, 0.355, 0.9645], ["O", 0.8377, 0.6652, 0.9642], ["O", 0.8005, 0.6468, 0.6333], ["O", 0.9636, 0.7462, 0.6704], ["O", 0.9945, 0.008, 0.6372], ["O", 0.776, 0.9981, 0.6781], ["O", 0.1, 0.9326, 0.7979], ["Ta", 0.6878, 0.9782, 0.7821], ["Zr", 0.0365, 0.8062, 0.7123], ["O", 0.0868, 0.972, 0.8984], ["Zr", 0.3632, 0.5587, 0.6702], ["Zr", 0.9386, 0.1812, 0.83], ["O", 0.8159, 0.1628, 0.6341], ["O", 0.7544, 0.1583, 0.8056]]}, "structure_after_r2scan": {"lattice_angstrom": [[9.228, 5.328, 0.0], [-9.228, 5.328, 0.0], [0.0, 0.0, 45.657]], "sites_fractional": [["Si", 0.9977, 0.5, 0.6002], ["Si", 0.171, 0.8345, 0.6009], ["Si", 0.9991, 0.0008, 0.6001], ["Si", 0.1675, 0.3342, 0.6014], ["Si", 0.3332, 0.6661, 0.6009], ["Si", 0.3337, 0.1652, 0.6011], ["Si", 0.4976, 0.4991, 0.6005], ["Si", 0.6653, 0.83, 0.5991], ["Si", 0.502, 0.002, 0.6012], ["Si", 0.669, 0.3358, 0.6], ["Si", 0.8275, 0.6627, 0.5974], ["Si", 0.8318, 0.1653, 0.5993], ["C", 0.1663, 0.666, 0.5871], ["C", 0.3357, 0.0013, 0.5868], ["C", 0.1672, 0.1665, 0.5874], ["C", 0.3322, 0.4995, 0.5866], ["C", 0.4995, 0.8346, 0.5872], ["C", 0.4997, 0.3326, 0.5872], ["C", 0.6624, 0.6639, 0.585], ["C", 0.8331, 0.9993, 0.586], ["C", 0.6663, 0.1677, 0.5865], ["C", 0.833, 0.4993, 0.5852], ["C", 0.0003, 0.8331, 0.5874], ["C", 0.0002, 0.3333, 0.5873], ["Si", 0.1666, 0.6664, 0.5455], ["Si", 0.3342, 0.0004, 0.5454], ["Si", 0.1669, 0.1667, 0.5455], ["Si", 0.333, 0.4998, 0.5454], ["Si", 0.4996, 0.8336, 0.5455], ["Si", 0.4998, 0.333, 0.5455], ["Si", 0.6651, 0.6657, 0.5445], ["Si", 0.8334, 0.9998, 0.5449], ["Si", 0.666, 0.1667, 0.5452], ["Si", 0.8331, 0.4994, 0.5445], ["Si", 0.0005, 0.8336, 0.5454], ["Si", 0.0004, 0.3336, 0.5455], ["C", 0.1667, 0.5, 0.5314], ["C", 0.3333, 0.8333, 0.5314], ["C", 0.1667, 1.0, 0.5314], ["C", 0.3333, 0.3333, 0.5314], ["C", 0.5, 0.6667, 0.5314], ["C", 0.5, 0.1667, 0.5314], ["C", 0.6667, 0.5, 0.5314], ["C", 0.8333, 0.8333, 0.5314], ["C", 0.6667, 1.0, 0.5314], ["C", 0.8333, 0.3333, 0.5314], ["C", 0.0, 0.6667, 0.5314], ["C", 0.0, 0.1667, 0.5314], ["Si", 0.1667, 0.5, 0.4899], ["Si", 0.3333, 0.8333, 0.4899], ["Si", 0.1667, 1.0, 0.4899], ["Si", 0.3333, 0.3333, 0.4899], ["Si", 0.5, 0.6667, 0.4899], ["Si", 0.5, 0.1667, 0.4899], ["Si", 0.6667, 0.5, 0.4899], ["Si", 0.8333, 0.8333, 0.4899], ["Si", 0.6667, 1.0, 0.4899], ["Si", 0.8333, 0.3333, 0.4899], ["Si", 0.0, 0.6667, 0.4899], ["Si", 0.0, 0.1667, 0.4899], ["C", 0.1667, 0.6667, 0.4761], ["C", 0.3333, 0.0, 0.4761], ["C", 0.1667, 0.1667, 0.4761], ["C", 0.3333, 0.5, 0.4761], ["C", 0.5, 0.8333, 0.4761], ["C", 0.5, 0.3333, 0.4761], ["C", 0.6667, 0.6667, 0.4761], ["C", 0.8333, 0.0, 0.4761], ["C", 0.6667, 0.1667, 0.4761], ["C", 0.8333, 0.5, 0.4761], ["C", 0.0, 0.8333, 0.4761], ["C", 0.0, 0.3333, 0.4761], ["Si", 0.1667, 0.6667, 0.4348], ["Si", 0.3333, 0.0, 0.4348], ["Si", 0.1667, 0.1667, 0.4348], ["Si", 0.3333, 0.5, 0.4348], ["Si", 0.5, 0.8333, 0.4348], ["Si", 0.5, 0.3333, 0.4348], ["Si", 0.6667, 0.6667, 0.4348], ["Si", 0.8333, 0.0, 0.4348], ["Si", 0.6667, 0.1667, 0.4348], ["Si", 0.8333, 0.5, 0.4348], ["Si", 0.0, 0.8333, 0.4348], ["Si", 0.0, 0.3333, 0.4348], ["C", 1.0, 0.5, 0.4211], ["C", 0.1667, 0.8333, 0.4211], ["C", 0.0, 0.0, 0.4211], ["C", 0.1667, 0.3333, 0.4211], ["C", 0.3333, 0.6667, 0.4211], ["C", 0.3333, 0.1667, 0.4211], ["C", 0.5, 0.5, 0.4211], ["C", 0.6667, 0.8333, 0.4211], ["C", 0.5, 1.0, 0.4211], ["C", 0.6667, 0.3333, 0.4211], ["C", 0.8333, 0.6667, 0.4211], ["C", 0.8333, 0.1667, 0.4211], ["Si", 1.0, 0.5, 0.3796], ["Si", 0.1667, 0.8333, 0.3796], ["Si", 0.0, 0.0, 0.3796], ["Si", 0.1667, 0.3333, 0.3796], ["Si", 0.3333, 0.6667, 0.3796], ["Si", 0.3333, 0.1667, 0.3796], ["Si", 0.5, 0.5, 0.3796], ["Si", 0.6667, 0.8333, 0.3796], ["Si", 0.5, 1.0, 0.3796], ["Si", 0.6667, 0.3333, 0.3796], ["Si", 0.8333, 0.6667, 0.3796], ["Si", 0.8333, 0.1667, 0.3796], ["C", 0.1667, 0.6667, 0.3658], ["C", 0.3333, 0.0, 0.3658], ["C", 0.1667, 0.1667, 0.3658], ["C", 0.3333, 0.5, 0.3658], ["C", 0.5, 0.8333, 0.3658], ["C", 0.5, 0.3333, 0.3658], ["C", 0.6667, 0.6667, 0.3658], ["C", 0.8333, 0.0, 0.3658], ["C", 0.6667, 0.1667, 0.3658], ["C", 0.8333, 0.5, 0.3658], ["C", 0.0, 0.8333, 0.3658], ["C", 0.0, 0.3333, 0.3658], ["H", 0.1667, 0.6667, 0.3424], ["H", 0.3333, 0.0, 0.3424], ["H", 0.1667, 0.1667, 0.3424], ["H", 0.3333, 0.5, 0.3424], ["H", 0.5, 0.8333, 0.3424], ["H", 0.5, 0.3333, 0.3424], ["H", 0.6667, 0.6667, 0.3424], ["H", 0.8333, 0.0, 0.3424], ["H", 0.6667, 0.1667, 0.3424], ["H", 0.8333, 0.5, 0.3424], ["H", 0.0, 0.8333, 0.3424], ["H", 0.0, 0.3333, 0.3424], ["Si", 0.9966, 0.4977, 0.0007], ["Si", 0.1671, 0.8337, 0.0], ["Si", 0.0002, 0.9977, 0.9994], ["Si", 0.165, 0.3344, 1.0], ["Si", 0.3354, 0.6701, 0.9986], ["Si", 0.3354, 0.1668, 0.0002], ["Si", 0.4993, 0.4984, 0.0005], ["Si", 0.6657, 0.8323, 0.0014], ["Si", 0.5005, 0.9996, 0.9998], ["Si", 0.6658, 0.3344, 0.0006], ["Si", 0.835, 0.6664, 0.0009], ["Si", 0.8348, 0.1674, 0.9996], ["C", 0.1658, 0.6652, 0.0128], ["C", 0.334, 0.0001, 0.0136], ["C", 0.167, 0.1671, 0.0127], ["C", 0.3335, 0.5009, 0.0127], ["C", 0.5007, 0.834, 0.0142], ["C", 0.4998, 0.3334, 0.0142], ["C", 0.6669, 0.6653, 0.0138], ["C", 0.8338, 0.9999, 0.0131], ["C", 0.6676, 0.1677, 0.0129], ["C", 0.8325, 0.4997, 0.0143], ["C", 0.0001, 0.8326, 0.0142], ["C", 0.9996, 0.3335, 0.0142], ["Si", 0.1665, 0.6662, 0.0547], ["Si", 0.3334, 0.9999, 0.055], ["Si", 0.1666, 0.1666, 0.0547], ["Si", 0.3333, 0.5003, 0.0547], ["Si", 0.4999, 0.8334, 0.0552], ["Si", 0.4998, 0.3333, 0.0554], ["Si", 0.6666, 0.6662, 0.0553], ["Si", 0.8334, 0.0001, 0.0549], ["Si", 0.6668, 0.1667, 0.0548], ["Si", 0.8332, 0.5, 0.0555], ["Si", 0.9999, 0.8331, 0.0552], ["Si", 0.9999, 0.3334, 0.0553], ["C", 0.1667, 0.5, 0.0688], ["C", 0.3333, 0.8333, 0.0688], ["C", 0.1667, 1.0, 0.0688], ["C", 0.3333, 0.3333, 0.0688], ["C", 0.5, 0.6667, 0.0688], ["C", 0.5, 0.1667, 0.0688], ["C", 0.6667, 0.5, 0.0688], ["C", 0.8333, 0.8333, 0.0688], ["C", 0.6667, 1.0, 0.0688], ["C", 0.8333, 0.3333, 0.0688], ["C", 0.0, 0.6667, 0.0688], ["C", 0.0, 0.1667, 0.0688], ["Si", 0.1667, 0.5, 0.1103], ["Si", 0.3333, 0.8333, 0.1103], ["Si", 0.1667, 1.0, 0.1103], ["Si", 0.3333, 0.3333, 0.1103], ["Si", 0.5, 0.6667, 0.1103], ["Si", 0.5, 0.1667, 0.1103], ["Si", 0.6667, 0.5, 0.1103], ["Si", 0.8333, 0.8333, 0.1103], ["Si", 0.6667, 1.0, 0.1103], ["Si", 0.8333, 0.3333, 0.1103], ["Si", 0.0, 0.6667, 0.1103], ["Si", 0.0, 0.1667, 0.1103], ["C", 0.1667, 0.6667, 0.1241], ["C", 0.3333, 0.0, 0.1241], ["C", 0.1667, 0.1667, 0.1241], ["C", 0.3333, 0.5, 0.1241], ["C", 0.5, 0.8333, 0.1241], ["C", 0.5, 0.3333, 0.1241], ["C", 0.6667, 0.6667, 0.1241], ["C", 0.8333, 0.0, 0.1241], ["C", 0.6667, 0.1667, 0.1241], ["C", 0.8333, 0.5, 0.1241], ["C", 0.0, 0.8333, 0.1241], ["C", 0.0, 0.3333, 0.1241], ["Si", 0.1667, 0.6667, 0.1655], ["Si", 0.3333, 0.0, 0.1655], ["Si", 0.1667, 0.1667, 0.1655], ["Si", 0.3333, 0.5, 0.1655], ["Si", 0.5, 0.8333, 0.1655], ["Si", 0.5, 0.3333, 0.1655], ["Si", 0.6667, 0.6667, 0.1655], ["Si", 0.8333, 0.0, 0.1655], ["Si", 0.6667, 0.1667, 0.1655], ["Si", 0.8333, 0.5, 0.1655], ["Si", 0.0, 0.8333, 0.1655], ["Si", 0.0, 0.3333, 0.1655], ["C", 1.0, 0.5, 0.1791], ["C", 0.1667, 0.8333, 0.1791], ["C", 0.0, 0.0, 0.1791], ["C", 0.1667, 0.3333, 0.1791], ["C", 0.3333, 0.6667, 0.1791], ["C", 0.3333, 0.1667, 0.1791], ["C", 0.5, 0.5, 0.1791], ["C", 0.6667, 0.8333, 0.1791], ["C", 0.5, 1.0, 0.1791], ["C", 0.6667, 0.3333, 0.1791], ["C", 0.8333, 0.6667, 0.1791], ["C", 0.8333, 0.1667, 0.1791], ["Si", 1.0, 0.5, 0.2206], ["Si", 0.1667, 0.8333, 0.2206], ["Si", 0.0, 0.0, 0.2206], ["Si", 0.1667, 0.3333, 0.2206], ["Si", 0.3333, 0.6667, 0.2206], ["Si", 0.3333, 0.1667, 0.2206], ["Si", 0.5, 0.5, 0.2206], ["Si", 0.6667, 0.8333, 0.2206], ["Si", 0.5, 1.0, 0.2206], ["Si", 0.6667, 0.3333, 0.2206], ["Si", 0.8333, 0.6667, 0.2206], ["Si", 0.8333, 0.1667, 0.2206], ["C", 0.1667, 0.6667, 0.2344], ["C", 0.3333, 0.0, 0.2344], ["C", 0.1667, 0.1667, 0.2344], ["C", 0.3333, 0.5, 0.2344], ["C", 0.5, 0.8333, 0.2344], ["C", 0.5, 0.3333, 0.2344], ["C", 0.6667, 0.6667, 0.2344], ["C", 0.8333, 0.0, 0.2344], ["C", 0.6667, 0.1667, 0.2344], ["C", 0.8333, 0.5, 0.2344], ["C", 0.0, 0.8333, 0.2344], ["C", 0.0, 0.3333, 0.2344], ["H", 0.1667, 0.6667, 0.2578], ["H", 0.3333, 0.0, 0.2578], ["H", 0.1667, 0.1667, 0.2578], ["H", 0.3333, 0.5, 0.2578], ["H", 0.5, 0.8333, 0.2578], ["H", 0.5, 0.3333, 0.2578], ["H", 0.6667, 0.6667, 0.2578], ["H", 0.8333, 0.0, 0.2578], ["H", 0.6667, 0.1667, 0.2578], ["H", 0.8333, 0.5, 0.2578], ["H", 0.0, 0.8333, 0.2578], ["H", 0.0, 0.3333, 0.2578], ["O", 0.9781, 0.6452, 0.9164], ["O", 0.6593, 0.5008, 0.921], ["O", 0.7115, 0.8088, 0.7602], ["Ta", 0.2137, 0.0645, 0.7718], ["Zr", 0.3122, 0.9589, 0.6707], ["Zr", 0.8308, 0.8282, 0.6599], ["O", 0.0284, 0.2066, 0.6982], ["O", 0.5221, 0.6799, 0.6942], ["Ta", 0.1659, 0.6335, 0.889], ["Ta", 0.6407, 0.6722, 0.9374], ["Zr", 0.5072, 0.3346, 0.6653], ["O", 0.866, 0.9888, 0.7997], ["O", 0.3486, 0.6889, 0.9635], ["O", 0.8326, 0.6207, 0.801], ["O", 0.6949, 0.0265, 0.7425], ["O", 0.0287, 0.5874, 0.8602], ["O", 0.1514, 0.301, 0.843], ["O", 0.9776, 0.5006, 0.6359], ["O", 0.4823, 0.1604, 0.689], ["Zr", 0.3264, 0.3078, 0.8218], ["Zr", 0.1662, 0.1702, 0.8817], ["O", 0.1249, 0.4786, 0.9131], ["O", 0.3289, 0.2056, 0.8569], ["Ta", 0.6697, 0.1777, 0.8831], ["Ta", 0.8494, 0.5152, 0.8372], ["Ta", 0.6837, 0.084, 0.6672], ["O", 0.5122, 0.0146, 0.6382], ["O", 0.5087, 0.4974, 0.9637], ["O", 0.3549, 0.0799, 0.745], ["O", 0.8523, 0.1773, 0.9639], ["O", 0.513, 0.6935, 0.9154], ["O", 0.9845, 0.4079, 0.7508], ["Zr", 0.8638, 0.8471, 0.8735], ["Zr", 0.4559, 0.8508, 0.933], ["Ta", 0.002, 0.3023, 0.9365], ["O", 0.172, 0.3324, 0.6373], ["O", 0.6096, 0.0088, 0.905], ["O", 0.2267, 0.8208, 0.7031], ["Zr", 0.5519, 0.1163, 0.7315], ["Ta", 0.4731, 0.3093, 0.9341], ["O", 0.5014, 0.9953, 0.9643], ["O", 0.3277, 0.3054, 0.9124], ["O", 0.1627, 0.838, 0.9645], ["O", 0.1957, 0.8482, 0.636], ["O", 0.5232, 0.0242, 0.7781], ["O", 0.983, 0.0381, 0.8538], ["O", 0.6769, 0.3559, 0.8083], ["O", 0.6722, 0.8117, 0.8616], ["O", 0.6792, 0.3037, 0.7492], ["Zr", 0.6671, 0.8478, 0.7156], ["O", 0.9684, 0.4792, 0.9643], ["O", 0.5336, 0.2132, 0.9099], ["O", 0.1975, 0.2237, 0.7843], ["O", 0.534, 0.8139, 0.8054], ["O", 0.7324, 0.3774, 0.8654], ["O", 0.8306, 0.8109, 0.7047], ["Zr", 0.9002, 0.8049, 0.7781], ["O", 0.8311, 0.1839, 0.8634], ["O", 0.4691, 0.5143, 0.8268], ["O", 0.1564, 0.0065, 0.6857], ["O", 0.0012, 0.9835, 0.9639], ["O", 0.9458, 0.4526, 0.8104], ["O", 0.2799, 0.8095, 0.9095], ["O", 0.8168, 0.7959, 0.9173], ["Ta", 0.8296, 0.4842, 0.9358], ["O", 0.8555, 0.6851, 0.855], ["O", 0.3378, 0.6625, 0.6364], ["O", 0.1502, 0.3375, 0.9641], ["Zr", 0.1429, 0.1777, 0.6697], ["O", 0.0513, 0.9507, 0.7457], ["O", 0.6733, 0.8213, 0.6344], ["O", 0.1962, 0.507, 0.6942], ["O", 0.3374, 0.1643, 0.6377], ["O", 0.3396, 0.3442, 0.6837], ["Zr", 0.4913, 0.696, 0.8412], ["O", 0.8311, 0.3268, 0.9168], ["O", 0.3152, 0.652, 0.8648], ["O", 0.9278, 0.667, 0.7494], ["O", 0.779, 0.2492, 0.69], ["O", 0.678, 0.3495, 0.6364], ["O", 0.9547, 0.5405, 0.6981], ["O", 0.3549, 0.1801, 0.9643], ["Zr", 0.854, 0.4631, 0.7705], ["O", 0.3851, 0.1558, 0.8025], ["O", 0.4883, 0.4893, 0.6366], ["O", 0.0131, 0.1818, 0.9106], ["Ta", 0.5645, 0.1566, 0.81], ["O", 0.6843, 0.4905, 0.6836], ["O", 0.6577, 0.8146, 0.9651], ["Zr", 0.0016, 0.3765, 0.7092], ["Ta", 0.8575, 0.5331, 0.6633], ["O", 0.5447, 0.0931, 0.8492], ["O", 0.5395, 0.9596, 0.6969], ["Zr", 0.0293, 0.8539, 0.9365], ["O", 0.6659, 0.3511, 0.9644], ["O", 0.8367, 0.6618, 0.964], ["O", 0.8025, 0.6477, 0.6329], ["O", 0.9648, 0.74, 0.6704], ["O", 0.9935, 0.0023, 0.637], ["O", 0.7757, 0.9804, 0.6797], ["O", 0.0997, 0.9138, 0.7982], ["Ta", 0.6833, 0.9584, 0.7823], ["Zr", 0.0346, 0.7942, 0.7124], ["O", 0.0874, 0.9643, 0.8985], ["Zr", 0.3562, 0.546, 0.6686], ["Zr", 0.9388, 0.1706, 0.8296], ["O", 0.8158, 0.1559, 0.6348], ["O", 0.7519, 0.1409, 0.8059]]}, "definitions": "The barrier for holes is the channel's valence edge less the insulator's, and that for electrons is the insulator's conduction edge less the channel's. By our own rule, the glass's valence edge passes over one filled level for every 20 anions, which in oxides usually puts it 0.2 to 0.7 eV under the highest, and with nitrogen can put it further. Its conduction edge passes over up to as many empty levels that are spread over fewer than ten atoms.", "run_times": ["r²SCAN and HSE06 on the channel's crystal (8 atoms): 8 s on 16 vCPUs (Intel Xeon).", "melt, quench and vibrations of the glass with PET-MAD, 6 runs (96 atoms): 2,016 to 2,925 s each on 4 vCPUs (AMD EPYC).", "r²SCAN relaxation of the glass in the DFT code, 6 runs (96 atoms): 234 to 653 s each on 16 vCPUs (AMD EPYC, Intel Xeon).", "levels of the glass in the DFT code, once with HSE06 and twice with dielectric-dependent PBE0, 6 runs (96 atoms): 194 to 673 s each on 16 vCPUs (AMD EPYC, Intel Xeon).", "melt and quench of the insulator on the channel with PET-MAD, 10 runs (276 atoms): 805 to 3,908 s each on 16 vCPUs (AMD EPYC, Intel Xeon).", "r²SCAN relaxation of the stack in the DFT code, 10 runs (372 atoms): 192 to 626 s each on 16 vCPUs (AMD EPYC, Intel Xeon)."]}